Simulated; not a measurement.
{"material": "amorphous Ti₀.₆Ga₀.₄O₁.₃₁N₀.₃₃ on GaN", "family": "amorphous insulators on GaN and silicon carbide", "design": {"channel": "GaN", "host": "Ti", "guest": "Ga", "share": 0.4, "nitrogen": 0.2}, "what": "one periodic stack of amorphous Ti₀.₆Ga₀.₄O₁.₃₁N₀.₃₃ and GaN(0001), with two interfaces", "formula": "Ga138Ti27H18N136O66", "method": "Quenched from the melt with the learned potential PET-MAD, and partly relaxed in r²SCAN with the channel's inner planes held. The barriers use this stack's line-up, HSE06 edges for the channel, and dielectric-dependent PBE0 edges for the vibrating glass. The channel is two mirrored halves, whose backs are capped with hydrogen and face each other across a gap.", "check_against_measurements": {"summary": "Barriers for holes were compared with 18 photoemission values from three groups, mostly of simple oxides on GaN. A change of insulator within one group's values was 0.63 eV off, against 1.03 eV for predicting no change, but among the metal oxides alone it was hardly better than predicting no change. Barriers for electrons failed the same check (1.6 eV off, no better than no change), and oxynitrides, the interface's own dipole and the other properties are unchecked.", "properties": {"barrier for holes": {"bar": "missed, with an error in a change of 0.63 eV, where 0.5 was allowed and predicting no change gives 1.03", "least_change_taken_as_resolved": "0.65 eV"}}, "failed": {"barrier for electrons": "an error in a change of 1.63 eV, against a bar of 0.50 and 1.60 for predicting no change"}}, "known_limit": "Against 12 measured cases on GaN and SiC, ten of this method's conduction edges were within about 0.8 eV, as often high as low. MgO's was about 3 eV too low, and that of an oxide of Al and Ti 1.5 eV too high. So a change in the barrier for electrons between insulators was no better than predicting none.", "caveats": ["By our own rule, a cell is partly crystallised if its cations' strongest Bragg peak is over half a perfect crystal's. Glassy ones have 0.15 to 0.4 of it, and some lie between.", "The hybrid's gaps of these glasses can miss those of real films by about 2 eV either way. Silica's is 9.9 eV against a measured 8.9 (Afanas'ev and Stesmans, 2000), and MgO's barriers on GaN are 2.3 eV for holes and 0.1 for electrons, against a measured 1.2 and 2.8 (Supardan and colleagues, 2019)."], "against_photoemission": "This very pair wasn't compared. In the check's TiO₂ on GaN, the insulator's conduction edge over the channel's valence edge is 0.53 eV above one group's measured value, and the barrier for holes is 0.34 eV above one group's measured value. Nitrogen moves the valence edge, and this design may miss by another amount.", "quench_ps": 13.8, "partly_crystallised": false, "strongest_bragg_peak_of_the_cations": 0.213, "barriers_ev": {"electrons": 1.04, "holes": -0.149}, "r2scan_gap_at_one_k_point_ev": 1.447, "largest_force_left_ev_angstrom": 0.113, "structure_from_learned_potential": {"lattice_angstrom": [[9.567, 5.524, 0.0], [-9.567, 5.524, 0.0], [0.0, 0.0, 46.4]], "sites_fractional": [["Ga", 0.0023, 0.5041, 0.6054], ["Ga", 0.1703, 0.8365, 0.6026], ["Ga", 0.0009, 0.9976, 0.6043], ["Ga", 0.17, 0.3351, 0.605], ["Ga", 0.3341, 0.6694, 0.6031], ["Ga", 0.335, 0.1696, 0.606], ["Ga", 0.5016, 0.5041, 0.6033], ["Ga", 0.6703, 0.8376, 0.6041], ["Ga", 0.5011, 0.0043, 0.605], ["Ga", 0.6682, 0.3377, 0.6054], ["Ga", 0.8339, 0.6687, 0.6041], ["Ga", 0.8364, 0.1677, 0.6035], ["N", 0.1672, 0.668, 0.5902], ["N", 0.3356, 0.0051, 0.5903], ["N", 0.1681, 0.168, 0.5912], ["N", 0.3343, 0.5022, 0.5903], ["N", 0.502, 0.8373, 0.5915], ["N", 0.501, 0.3356, 0.5912], ["N", 0.6684, 0.6695, 0.5904], ["N", 0.8361, 0.0011, 0.5896], ["N", 0.6687, 0.1709, 0.5918], ["N", 0.835, 0.5016, 0.5913], ["N", 0.0011, 0.8316, 0.5903], ["N", 0.004, 0.3381, 0.5919], ["Ga", 0.1663, 0.6664, 0.5483], ["Ga", 0.3339, 0.0014, 0.5486], ["Ga", 0.1671, 0.1668, 0.5491], ["Ga", 0.3332, 0.4998, 0.5484], ["Ga", 0.5007, 0.8342, 0.5489], ["Ga", 0.4999, 0.3331, 0.5489], ["Ga", 0.667, 0.6672, 0.5485], ["Ga", 0.8339, 0.9999, 0.5483], ["Ga", 0.6668, 0.1673, 0.5491], ["Ga", 0.8335, 0.5001, 0.549], ["Ga", 0.9999, 0.8333, 0.5484], ["Ga", 0.0011, 0.3343, 0.5491], ["N", 0.0, 0.5, 0.5349], ["N", 0.1667, 0.8333, 0.5349], ["N", 0.0, 0.0, 0.5349], ["N", 0.1667, 0.3333, 0.5349], ["N", 0.3333, 0.6667, 0.5349], ["N", 0.3333, 0.1667, 0.5349], ["N", 0.5, 0.5, 0.5349], ["N", 0.6667, 0.8333, 0.5349], ["N", 0.5, 0.0, 0.5349], ["N", 0.6667, 0.3333, 0.5349], ["N", 0.8333, 0.6667, 0.5349], ["N", 0.8333, 0.1667, 0.5349], ["Ga", 0.0, 0.5, 0.4927], ["Ga", 0.1667, 0.8333, 0.4927], ["Ga", 0.0, 0.0, 0.4927], ["Ga", 0.1667, 0.3333, 0.4927], ["Ga", 0.3333, 0.6667, 0.4927], ["Ga", 0.3333, 0.1667, 0.4927], ["Ga", 0.5, 0.5, 0.4927], ["Ga", 0.6667, 0.8333, 0.4927], ["Ga", 0.5, 0.0, 0.4927], ["Ga", 0.6667, 0.3333, 0.4927], ["Ga", 0.8333, 0.6667, 0.4927], ["Ga", 0.8333, 0.1667, 0.4927], ["N", 0.1667, 0.6667, 0.4789], ["N", 0.3333, 1.0, 0.4789], ["N", 0.1667, 0.1667, 0.4789], ["N", 0.3333, 0.5, 0.4789], ["N", 0.5, 0.8333, 0.4789], ["N", 0.5, 0.3333, 0.4789], ["N", 0.6667, 0.6667, 0.4789], ["N", 0.8333, 1.0, 0.4789], ["N", 0.6667, 0.1667, 0.4789], ["N", 0.8333, 0.5, 0.4789], ["N", 0.0, 0.8333, 0.4789], ["N", 1.0, 0.3333, 0.4789], ["Ga", 0.1667, 0.6667, 0.4368], ["Ga", 0.3333, 1.0, 0.4368], ["Ga", 0.1667, 0.1667, 0.4368], ["Ga", 0.3333, 0.5, 0.4368], ["Ga", 0.5, 0.8333, 0.4368], ["Ga", 0.5, 0.3333, 0.4368], ["Ga", 0.6667, 0.6667, 0.4368], ["Ga", 0.8333, 1.0, 0.4368], ["Ga", 0.6667, 0.1667, 0.4368], ["Ga", 0.8333, 0.5, 0.4368], ["Ga", 0.0, 0.8333, 0.4368], ["Ga", 1.0, 0.3333, 0.4368], ["N", 0.0, 0.5, 0.423], ["N", 0.1667, 0.8333, 0.423], ["N", 0.0, 0.0, 0.423], ["N", 0.1667, 0.3333, 0.423], ["N", 0.3333, 0.6667, 0.423], ["N", 0.3333, 0.1667, 0.423], ["N", 0.5, 0.5, 0.423], ["N", 0.6667, 0.8333, 0.423], ["N", 0.5, 0.0, 0.423], ["N", 0.6667, 0.3333, 0.423], ["N", 0.8333, 0.6667, 0.423], ["N", 0.8333, 0.1667, 0.423], ["Ga", 0.0, 0.5, 0.3808], ["Ga", 0.1667, 0.8333, 0.3808], ["Ga", 0.0, 0.0, 0.3808], ["Ga", 0.1667, 0.3333, 0.3808], ["Ga", 0.3333, 0.6667, 0.3808], ["Ga", 0.3333, 0.1667, 0.3808], ["Ga", 0.5, 0.5, 0.3808], ["Ga", 0.6667, 0.8333, 0.3808], ["Ga", 0.5, 0.0, 0.3808], ["Ga", 0.6667, 0.3333, 0.3808], ["Ga", 0.8333, 0.6667, 0.3808], ["Ga", 0.8333, 0.1667, 0.3808], ["N", 0.1667, 0.6667, 0.367], ["N", 0.3333, 1.0, 0.367], ["N", 0.1667, 0.1667, 0.367], ["N", 0.3333, 0.5, 0.367], ["N", 0.5, 0.8333, 0.367], ["N", 0.5, 0.3333, 0.367], ["N", 0.6667, 0.6667, 0.367], ["N", 0.8333, 1.0, 0.367], ["N", 0.6667, 0.1667, 0.367], ["N", 0.8333, 0.5, 0.367], ["N", 0.0, 0.8333, 0.367], ["N", 1.0, 0.3333, 0.367], ["H", 0.3333, 1.0, 0.345], ["H", 0.1667, 0.1667, 0.345], ["H", 0.3333, 0.5, 0.345], ["H", 0.5, 0.8333, 0.345], ["H", 0.6667, 0.6667, 0.345], ["H", 0.6667, 0.1667, 0.345], ["H", 0.8333, 0.5, 0.345], ["H", 0.0, 0.8333, 0.345], ["H", 1.0, 0.3333, 0.345], ["Ga", 0.9917, 0.4979, 0.9971], ["Ga", 0.1653, 0.8375, 0.9993], ["Ga", 0.9984, 0.0045, 0.0], ["Ga", 0.1655, 0.3363, 0.9982], ["Ga", 0.3301, 0.6672, 0.0073], ["Ga", 0.3333, 0.1687, 0.0029], ["Ga", 0.503, 0.5029, 0.0012], ["Ga", 0.6641, 0.8369, 0.0012], ["Ga", 0.4964, 0.0029, 0.0015], ["Ga", 0.6652, 0.3361, 0.9997], ["Ga", 0.8351, 0.6737, 0.0001], ["Ga", 0.8286, 0.166, 0.0004], ["N", 0.1607, 0.6643, 0.0125], ["N", 0.3301, 0.9983, 0.0153], ["N", 0.1655, 0.1714, 0.0134], ["N", 0.3331, 0.5008, 0.0135], ["N", 0.4967, 0.8353, 0.0146], ["N", 0.5014, 0.3383, 0.0149], ["N", 0.6678, 0.6723, 0.0144], ["N", 0.8309, 0.0008, 0.0143], ["N", 0.6645, 0.1687, 0.0144], ["N", 0.8308, 0.5049, 0.0132], ["N", 0.9995, 0.8385, 0.0141], ["N", 0.9981, 0.3347, 0.0125], ["Ga", 0.1633, 0.6661, 0.0561], ["Ga", 0.3327, 0.9992, 0.0566], ["Ga", 0.1661, 0.1672, 0.0558], ["Ga", 0.3331, 0.4979, 0.0566], ["Ga", 0.5014, 0.8352, 0.0572], ["Ga", 0.5012, 0.3341, 0.0565], ["Ga", 0.6678, 0.6675, 0.0562], ["Ga", 0.8336, 0.0003, 0.0562], ["Ga", 0.667, 0.1675, 0.0562], ["Ga", 0.8328, 0.5005, 0.0555], ["Ga", 0.9998, 0.8342, 0.0559], ["Ga", 0.9999, 0.3338, 0.0551], ["N", 0.0, 0.5, 0.0698], ["N", 0.1667, 0.8333, 0.0698], ["N", 0.0, 0.0, 0.0698], ["N", 0.1667, 0.3333, 0.0698], ["N", 0.3333, 0.6667, 0.0698], ["N", 0.3333, 0.1667, 0.0698], ["N", 0.5, 0.5, 0.0698], ["N", 0.6667, 0.8333, 0.0698], ["N", 0.5, 0.0, 0.0698], ["N", 0.6667, 0.3333, 0.0698], ["N", 0.8333, 0.6667, 0.0698], ["N", 0.8333, 0.1667, 0.0698], ["Ga", 0.0, 0.5, 0.1119], ["Ga", 0.1667, 0.8333, 0.1119], ["Ga", 0.0, 0.0, 0.1119], ["Ga", 0.1667, 0.3333, 0.1119], ["Ga", 0.3333, 0.6667, 0.1119], ["Ga", 0.3333, 0.1667, 0.1119], ["Ga", 0.5, 0.5, 0.1119], ["Ga", 0.6667, 0.8333, 0.1119], ["Ga", 0.5, 0.0, 0.1119], ["Ga", 0.6667, 0.3333, 0.1119], ["Ga", 0.8333, 0.6667, 0.1119], ["Ga", 0.8333, 0.1667, 0.1119], ["N", 0.1667, 0.6667, 0.1257], ["N", 0.3333, 1.0, 0.1257], ["N", 0.1667, 0.1667, 0.1257], ["N", 0.3333, 0.5, 0.1257], ["N", 0.5, 0.8333, 0.1257], ["N", 0.5, 0.3333, 0.1257], ["N", 0.6667, 0.6667, 0.1257], ["N", 0.8333, 1.0, 0.1257], ["N", 0.6667, 0.1667, 0.1257], ["N", 0.8333, 0.5, 0.1257], ["N", 0.0, 0.8333, 0.1257], ["N", 1.0, 0.3333, 0.1257], ["Ga", 0.1667, 0.6667, 0.1679], ["Ga", 0.3333, 1.0, 0.1679], ["Ga", 0.1667, 0.1667, 0.1679], ["Ga", 0.3333, 0.5, 0.1679], ["Ga", 0.5, 0.8333, 0.1679], ["Ga", 0.5, 0.3333, 0.1679], ["Ga", 0.6667, 0.6667, 0.1679], ["Ga", 0.8333, 1.0, 0.1679], ["Ga", 0.6667, 0.1667, 0.1679], ["Ga", 0.8333, 0.5, 0.1679], ["Ga", 0.0, 0.8333, 0.1679], ["Ga", 1.0, 0.3333, 0.1679], ["N", 0.0, 0.5, 0.1817], ["N", 0.1667, 0.8333, 0.1817], ["N", 0.0, 0.0, 0.1817], ["N", 0.1667, 0.3333, 0.1817], ["N", 0.3333, 0.6667, 0.1817], ["N", 0.3333, 0.1667, 0.1817], ["N", 0.5, 0.5, 0.1817], ["N", 0.6667, 0.8333, 0.1817], ["N", 0.5, 0.0, 0.1817], ["N", 0.6667, 0.3333, 0.1817], ["N", 0.8333, 0.6667, 0.1817], ["N", 0.8333, 0.1667, 0.1817], ["Ga", 0.0, 0.5, 0.2239], ["Ga", 0.1667, 0.8333, 0.2239], ["Ga", 0.0, 0.0, 0.2239], ["Ga", 0.1667, 0.3333, 0.2239], ["Ga", 0.3333, 0.6667, 0.2239], ["Ga", 0.3333, 0.1667, 0.2239], ["Ga", 0.5, 0.5, 0.2239], ["Ga", 0.6667, 0.8333, 0.2239], ["Ga", 0.5, 0.0, 0.2239], ["Ga", 0.6667, 0.3333, 0.2239], ["Ga", 0.8333, 0.6667, 0.2239], ["Ga", 0.8333, 0.1667, 0.2239], ["N", 0.1667, 0.6667, 0.2377], ["N", 0.3333, 1.0, 0.2377], ["N", 0.1667, 0.1667, 0.2377], ["N", 0.3333, 0.5, 0.2377], ["N", 0.5, 0.8333, 0.2377], ["N", 0.5, 0.3333, 0.2377], ["N", 0.6667, 0.6667, 0.2377], ["N", 0.8333, 1.0, 0.2377], ["N", 0.6667, 0.1667, 0.2377], ["N", 0.8333, 0.5, 0.2377], ["N", 0.0, 0.8333, 0.2377], ["N", 1.0, 0.3333, 0.2377], ["H", 0.3333, 1.0, 0.2597], ["H", 0.1667, 0.1667, 0.2597], ["H", 0.3333, 0.5, 0.2597], ["H", 0.5, 0.8333, 0.2597], ["H", 0.6667, 0.6667, 0.2597], ["H", 0.6667, 0.1667, 0.2597], ["H", 0.8333, 0.5, 0.2597], ["H", 0.0, 0.8333, 0.2597], ["H", 1.0, 0.3333, 0.2597], ["Ti", 0.6657, 0.6854, 0.9448], ["N", 0.0042, 0.99, 0.6448], ["O", 0.9832, 0.1719, 0.8127], ["N", 0.2853, 0.2163, 0.7418], ["O", 0.808, 0.1277, 0.9613], ["N", 0.5176, 0.4315, 0.8688], ["Ti", 0.5213, 0.5279, 0.722], ["Ti", 0.331, 0.9817, 0.6648], ["N", 0.7662, 0.4257, 0.9029], ["Ga", 0.6514, 0.022, 0.755], ["Ga", 0.9625, 0.6142, 0.7228], ["O", 0.8502, 0.8191, 0.7947], ["O", 0.2994, 0.9424, 0.8181], ["Ti", 0.1785, 0.6594, 0.6681], ["O", 0.1487, 0.833, 0.9609], ["N", 0.0095, 0.2494, 0.7454], ["N", 0.8816, 0.378, 0.7946], ["Ga", 0.0217, 0.8633, 0.9442], ["Ga", 0.9164, 0.7963, 0.8288], ["O", 0.6631, 0.1602, 0.9175], ["Ti", 0.8224, 0.3513, 0.9329], ["N", 0.3422, 0.1755, 0.6481], ["Ga", 0.6929, 0.2533, 0.7879], ["Ti", 0.3933, 0.2352, 0.8822], ["Ti", 0.8468, 0.0121, 0.6625], ["Ti", 0.2036, 0.525, 0.8565], ["O", 0.833, 0.4413, 0.7043], ["Ti", 0.5006, 0.3389, 0.667], ["O", 0.7592, 0.0233, 0.697], ["O", 0.7492, 0.6741, 0.848], ["O", 0.2021, 0.3393, 0.6454], ["Ga", 0.6683, 0.6755, 0.665], ["N", 0.7683, 0.9469, 0.7472], ["O", 0.9709, 0.3014, 0.9207], ["O", 0.5383, 0.5353, 0.9622], ["Ga", 0.9849, 0.845, 0.6715], ["O", 0.8156, 0.8235, 0.6892], ["Ti", 0.6322, 0.9811, 0.9348], ["O", 0.4771, 0.0098, 0.6445], ["O", 0.308, 0.6466, 0.6429], ["O", 0.2475, 0.628, 0.8192], ["O", 0.458, 0.6543, 0.8615], ["O", 0.3015, 0.8266, 0.6902], ["O", 0.3737, 0.1703, 0.9656], ["O", 0.8252, 0.6675, 0.645], ["O", 0.6926, 0.8405, 0.6438], ["O", 0.8374, 0.7164, 0.9595], ["Ti", 0.8416, 0.8099, 0.7565], ["Ti", 0.45, 0.5211, 0.8915], ["Ga", 0.684, 0.9701, 0.8784], ["O", 0.687, 0.0761, 0.7935], ["Ti", 0.5986, 0.6993, 0.8359], ["O", 0.5002, 0.9998, 0.9613], ["Ti", 0.3388, 0.5969, 0.786], ["O", 0.1718, 0.9954, 0.6891], ["Ga", 0.8407, 0.5191, 0.6649], ["O", 0.6335, 0.8246, 0.9608], ["O", 0.6865, 0.8891, 0.8408], ["O", 0.6711, 0.2008, 0.7455], ["O", 0.1908, 0.8402, 0.6429], ["O", 0.2852, 0.2084, 0.8047], ["O", 0.1317, 0.6431, 0.7328], ["O", 0.0193, 0.4497, 0.8536], ["O", 0.995, 0.0092, 0.9596], ["Ga", 0.9954, 0.3058, 0.7831], ["N", 0.502, 0.1779, 0.8593], ["N", 0.234, 0.1328, 0.8589], ["Ti", 0.7112, 0.5181, 0.8747], ["O", 0.964, 0.952, 0.8503], ["N", 0.7522, 0.4167, 0.8472], ["O", 0.3514, 0.7412, 0.7682], ["O", 0.3921, 0.1268, 0.9118], ["Ga", 0.796, 0.0769, 0.8246], ["O", 0.1922, 0.409, 0.7851], ["Ti", 0.4946, 0.1554, 0.9434], ["N", 0.7559, 0.1409, 0.8587], ["Ti", 0.6848, 0.2483, 0.8736], ["O", 0.0376, 0.8804, 0.9055], ["N", 0.2664, 0.5416, 0.9001], ["O", 0.2039, 0.5328, 0.6882], ["Ti", 0.0714, 0.0227, 0.882], ["N", 0.5193, 0.2235, 0.7961], ["O", 0.0833, 0.1651, 0.9064], ["Ga", 0.4092, 0.2502, 0.7707], ["O", 0.5202, 0.6659, 0.6922], ["O", 0.6714, 0.3744, 0.6455], ["O", 0.6312, 0.6354, 0.9071], ["O", 0.0122, 0.6962, 0.8271], ["O", 0.6423, 0.5087, 0.6896], ["O", 0.3741, 0.3884, 0.6903], ["Ti", 0.9162, 0.4873, 0.8282], ["O", 0.8893, 0.6801, 0.7483], ["Ga", 0.2076, 0.3291, 0.7475], ["Ti", 0.929, 0.1118, 0.9336], ["O", 0.9442, 0.475, 0.9592], ["O", 0.6531, 0.6916, 0.7383], ["O", 0.5082, 0.6378, 0.8025], ["O", 0.5181, 0.2199, 0.6939], ["Ti", 0.6467, 0.8449, 0.7143], ["O", 0.5162, 0.892, 0.729], ["O", 0.503, 0.5194, 0.6438], ["O", 0.5777, 0.4039, 0.7424], ["Ti", 0.931, 0.086, 0.7248], ["O", 0.2273, 0.383, 0.8477], ["O", 0.001, 0.6915, 0.6852], ["O", 0.6611, 0.3111, 0.96], ["O", 0.3744, 0.508, 0.7453], ["N", 0.7914, 0.9823, 0.9123], ["O", 0.2705, 0.9363, 0.7437], ["Ti", 0.6539, 0.323, 0.72], ["O", 0.3403, 0.3544, 0.9103], ["O", 0.025, 0.1374, 0.6893], ["N", 0.5219, 0.8814, 0.9038], ["O", 0.8433, 0.1447, 0.6423], ["O", 0.1809, 0.3589, 0.9589], ["O", 0.002, 0.5308, 0.6457], ["Ga", 0.1905, 0.034, 0.729], ["Ti", 0.3255, 0.4968, 0.6675], ["Ga", 0.3552, 0.7379, 0.8939], ["O", 0.2292, 0.7274, 0.8683], ["Ga", 0.1629, 0.1492, 0.6631], ["O", 0.0037, 0.9675, 0.739], ["Ti", 0.3833, 0.1255, 0.8259], ["Ga", 0.1596, 0.2144, 0.8291], ["Ti", 0.1713, 0.3651, 0.9204], ["Ti", 0.2996, 0.8001, 0.7339], ["Ga", 0.2093, 0.7701, 0.831]]}, "structure_after_r2scan": {"lattice_angstrom": [[9.567, 5.524, 0.0], [-9.567, 5.524, 0.0], [0.0, 0.0, 46.4]], "sites_fractional": [["Ga", 0.0005, 0.5017, 0.6057], ["Ga", 0.1689, 0.8339, 0.6029], ["Ga", 0.9993, 0.9947, 0.6043], ["Ga", 0.1693, 0.3328, 0.6053], ["Ga", 0.3324, 0.6663, 0.6035], ["Ga", 0.3335, 0.1669, 0.6063], ["Ga", 0.5002, 0.5023, 0.6033], ["Ga", 0.6694, 0.835, 0.604], ["Ga", 0.4996, 0.0016, 0.6052], ["Ga", 0.6671, 0.3356, 0.6052], ["Ga", 0.8331, 0.6663, 0.6038], ["Ga", 0.8353, 0.165, 0.6038], ["N", 0.1661, 0.6657, 0.5904], ["N", 0.3344, 0.0024, 0.5903], ["N", 0.1669, 0.166, 0.5912], ["N", 0.3326, 0.4999, 0.5902], ["N", 0.5006, 0.8346, 0.5916], ["N", 0.4999, 0.3336, 0.5911], ["N", 0.6677, 0.6674, 0.5901], ["N", 0.835, 0.999, 0.5894], ["N", 0.6676, 0.1683, 0.5918], ["N", 0.8341, 0.4994, 0.591], ["N", 0.0005, 0.8295, 0.5901], ["N", 0.0031, 0.3359, 0.5921], ["Ga", 0.1661, 0.6662, 0.5486], ["Ga", 0.3337, 0.001, 0.5487], ["Ga", 0.167, 0.1667, 0.5492], ["Ga", 0.3329, 0.4996, 0.5485], ["Ga", 0.5003, 0.8339, 0.5491], ["Ga", 0.4997, 0.3328, 0.5491], ["Ga", 0.667, 0.667, 0.5485], ["Ga", 0.8338, 0.9997, 0.5483], ["Ga", 0.6666, 0.167, 0.5493], ["Ga", 0.8336, 0.4999, 0.549], ["Ga", 0.9999, 0.833, 0.5484], ["Ga", 0.001, 0.3342, 0.5494], ["N", 0.0, 0.5, 0.5349], ["N", 0.1667, 0.8333, 0.5349], ["N", 0.0, 0.0, 0.5349], ["N", 0.1667, 0.3333, 0.5349], ["N", 0.3333, 0.6667, 0.5349], ["N", 0.3333, 0.1667, 0.5349], ["N", 0.5, 0.5, 0.5349], ["N", 0.6667, 0.8333, 0.5349], ["N", 0.5, 0.0, 0.5349], ["N", 0.6667, 0.3333, 0.5349], ["N", 0.8333, 0.6667, 0.5349], ["N", 0.8333, 0.1667, 0.5349], ["Ga", 0.0, 0.5, 0.4927], ["Ga", 0.1667, 0.8333, 0.4927], ["Ga", 0.0, 0.0, 0.4927], ["Ga", 0.1667, 0.3333, 0.4927], ["Ga", 0.3333, 0.6667, 0.4927], ["Ga", 0.3333, 0.1667, 0.4927], ["Ga", 0.5, 0.5, 0.4927], ["Ga", 0.6667, 0.8333, 0.4927], ["Ga", 0.5, 0.0, 0.4927], ["Ga", 0.6667, 0.3333, 0.4927], ["Ga", 0.8333, 0.6667, 0.4927], ["Ga", 0.8333, 0.1667, 0.4927], ["N", 0.1667, 0.6667, 0.4789], ["N", 0.3333, 1.0, 0.4789], ["N", 0.1667, 0.1667, 0.4789], ["N", 0.3333, 0.5, 0.4789], ["N", 0.5, 0.8333, 0.4789], ["N", 0.5, 0.3333, 0.4789], ["N", 0.6667, 0.6667, 0.4789], ["N", 0.8333, 1.0, 0.4789], ["N", 0.6667, 0.1667, 0.4789], ["N", 0.8333, 0.5, 0.4789], ["N", 0.0, 0.8333, 0.4789], ["N", 1.0, 0.3333, 0.4789], ["Ga", 0.1667, 0.6667, 0.4368], ["Ga", 0.3333, 1.0, 0.4368], ["Ga", 0.1667, 0.1667, 0.4368], ["Ga", 0.3333, 0.5, 0.4368], ["Ga", 0.5, 0.8333, 0.4368], ["Ga", 0.5, 0.3333, 0.4368], ["Ga", 0.6667, 0.6667, 0.4368], ["Ga", 0.8333, 1.0, 0.4368], ["Ga", 0.6667, 0.1667, 0.4368], ["Ga", 0.8333, 0.5, 0.4368], ["Ga", 0.0, 0.8333, 0.4368], ["Ga", 1.0, 0.3333, 0.4368], ["N", 0.0, 0.5, 0.423], ["N", 0.1667, 0.8333, 0.423], ["N", 0.0, 0.0, 0.423], ["N", 0.1667, 0.3333, 0.423], ["N", 0.3333, 0.6667, 0.423], ["N", 0.3333, 0.1667, 0.423], ["N", 0.5, 0.5, 0.423], ["N", 0.6667, 0.8333, 0.423], ["N", 0.5, 0.0, 0.423], ["N", 0.6667, 0.3333, 0.423], ["N", 0.8333, 0.6667, 0.423], ["N", 0.8333, 0.1667, 0.423], ["Ga", 0.0, 0.5, 0.3808], ["Ga", 0.1667, 0.8333, 0.3808], ["Ga", 0.0, 0.0, 0.3808], ["Ga", 0.1667, 0.3333, 0.3808], ["Ga", 0.3333, 0.6667, 0.3808], ["Ga", 0.3333, 0.1667, 0.3808], ["Ga", 0.5, 0.5, 0.3808], ["Ga", 0.6667, 0.8333, 0.3808], ["Ga", 0.5, 0.0, 0.3808], ["Ga", 0.6667, 0.3333, 0.3808], ["Ga", 0.8333, 0.6667, 0.3808], ["Ga", 0.8333, 0.1667, 0.3808], ["N", 0.1667, 0.6667, 0.367], ["N", 0.3333, 1.0, 0.367], ["N", 0.1667, 0.1667, 0.367], ["N", 0.3333, 0.5, 0.367], ["N", 0.5, 0.8333, 0.367], ["N", 0.5, 0.3333, 0.367], ["N", 0.6667, 0.6667, 0.367], ["N", 0.8333, 1.0, 0.367], ["N", 0.6667, 0.1667, 0.367], ["N", 0.8333, 0.5, 0.367], ["N", 0.0, 0.8333, 0.367], ["N", 1.0, 0.3333, 0.367], ["H", 0.3333, 1.0, 0.345], ["H", 0.1667, 0.1667, 0.345], ["H", 0.3333, 0.5, 0.345], ["H", 0.5, 0.8333, 0.345], ["H", 0.6667, 0.6667, 0.345], ["H", 0.6667, 0.1667, 0.345], ["H", 0.8333, 0.5, 0.345], ["H", 0.0, 0.8333, 0.345], ["H", 1.0, 0.3333, 0.345], ["Ga", 0.9929, 0.4946, 0.9966], ["Ga", 0.1658, 0.8346, 0.9993], ["Ga", 0.9991, 0.001, 0.9997], ["Ga", 0.1664, 0.3335, 0.998], ["Ga", 0.3312, 0.6653, 0.0066], ["Ga", 0.3347, 0.1663, 0.0023], ["Ga", 0.5032, 0.5004, 0.0008], ["Ga", 0.6649, 0.8341, 0.0009], ["Ga", 0.4976, 0.9998, 0.0014], ["Ga", 0.6665, 0.3332, 0.9991], ["Ga", 0.8355, 0.6707, 0.0], ["Ga", 0.8297, 0.1629, 0.9997], ["N", 0.1615, 0.6618, 0.0126], ["N", 0.3313, 0.9959, 0.0152], ["N", 0.1665, 0.1683, 0.0133], ["N", 0.334, 0.499, 0.0135], ["N", 0.4981, 0.8328, 0.0147], ["N", 0.5032, 0.3364, 0.0147], ["N", 0.6684, 0.6696, 0.0144], ["N", 0.832, 0.9982, 0.0142], ["N", 0.666, 0.1664, 0.0143], ["N", 0.832, 0.5022, 0.0129], ["N", 1.0, 0.8356, 0.0142], ["N", 0.999, 0.3317, 0.0125], ["Ga", 0.1635, 0.6658, 0.0558], ["Ga", 0.3328, 0.999, 0.0564], ["Ga", 0.1661, 0.1668, 0.0555], ["Ga", 0.3332, 0.4978, 0.0564], ["Ga", 0.5013, 0.8349, 0.057], ["Ga", 0.5015, 0.334, 0.0561], ["Ga", 0.6677, 0.6673, 0.056], ["Ga", 0.8338, 0.0002, 0.0559], ["Ga", 0.6672, 0.1674, 0.0559], ["Ga", 0.8329, 0.5002, 0.0551], ["Ga", 0.9997, 0.8339, 0.0558], ["Ga", 0.9998, 0.3333, 0.0548], ["N", 0.0, 0.5, 0.0698], ["N", 0.1667, 0.8333, 0.0698], ["N", 0.0, 0.0, 0.0698], ["N", 0.1667, 0.3333, 0.0698], ["N", 0.3333, 0.6667, 0.0698], ["N", 0.3333, 0.1667, 0.0698], ["N", 0.5, 0.5, 0.0698], ["N", 0.6667, 0.8333, 0.0698], ["N", 0.5, 0.0, 0.0698], ["N", 0.6667, 0.3333, 0.0698], ["N", 0.8333, 0.6667, 0.0698], ["N", 0.8333, 0.1667, 0.0698], ["Ga", 0.0, 0.5, 0.1119], ["Ga", 0.1667, 0.8333, 0.1119], ["Ga", 0.0, 0.0, 0.1119], ["Ga", 0.1667, 0.3333, 0.1119], ["Ga", 0.3333, 0.6667, 0.1119], ["Ga", 0.3333, 0.1667, 0.1119], ["Ga", 0.5, 0.5, 0.1119], ["Ga", 0.6667, 0.8333, 0.1119], ["Ga", 0.5, 0.0, 0.1119], ["Ga", 0.6667, 0.3333, 0.1119], ["Ga", 0.8333, 0.6667, 0.1119], ["Ga", 0.8333, 0.1667, 0.1119], ["N", 0.1667, 0.6667, 0.1257], ["N", 0.3333, 1.0, 0.1257], ["N", 0.1667, 0.1667, 0.1257], ["N", 0.3333, 0.5, 0.1257], ["N", 0.5, 0.8333, 0.1257], ["N", 0.5, 0.3333, 0.1257], ["N", 0.6667, 0.6667, 0.1257], ["N", 0.8333, 1.0, 0.1257], ["N", 0.6667, 0.1667, 0.1257], ["N", 0.8333, 0.5, 0.1257], ["N", 0.0, 0.8333, 0.1257], ["N", 1.0, 0.3333, 0.1257], ["Ga", 0.1667, 0.6667, 0.1679], ["Ga", 0.3333, 1.0, 0.1679], ["Ga", 0.1667, 0.1667, 0.1679], ["Ga", 0.3333, 0.5, 0.1679], ["Ga", 0.5, 0.8333, 0.1679], ["Ga", 0.5, 0.3333, 0.1679], ["Ga", 0.6667, 0.6667, 0.1679], ["Ga", 0.8333, 1.0, 0.1679], ["Ga", 0.6667, 0.1667, 0.1679], ["Ga", 0.8333, 0.5, 0.1679], ["Ga", 0.0, 0.8333, 0.1679], ["Ga", 1.0, 0.3333, 0.1679], ["N", 0.0, 0.5, 0.1817], ["N", 0.1667, 0.8333, 0.1817], ["N", 0.0, 0.0, 0.1817], ["N", 0.1667, 0.3333, 0.1817], ["N", 0.3333, 0.6667, 0.1817], ["N", 0.3333, 0.1667, 0.1817], ["N", 0.5, 0.5, 0.1817], ["N", 0.6667, 0.8333, 0.1817], ["N", 0.5, 0.0, 0.1817], ["N", 0.6667, 0.3333, 0.1817], ["N", 0.8333, 0.6667, 0.1817], ["N", 0.8333, 0.1667, 0.1817], ["Ga", 0.0, 0.5, 0.2239], ["Ga", 0.1667, 0.8333, 0.2239], ["Ga", 0.0, 0.0, 0.2239], ["Ga", 0.1667, 0.3333, 0.2239], ["Ga", 0.3333, 0.6667, 0.2239], ["Ga", 0.3333, 0.1667, 0.2239], ["Ga", 0.5, 0.5, 0.2239], ["Ga", 0.6667, 0.8333, 0.2239], ["Ga", 0.5, 0.0, 0.2239], ["Ga", 0.6667, 0.3333, 0.2239], ["Ga", 0.8333, 0.6667, 0.2239], ["Ga", 0.8333, 0.1667, 0.2239], ["N", 0.1667, 0.6667, 0.2377], ["N", 0.3333, 1.0, 0.2377], ["N", 0.1667, 0.1667, 0.2377], ["N", 0.3333, 0.5, 0.2377], ["N", 0.5, 0.8333, 0.2377], ["N", 0.5, 0.3333, 0.2377], ["N", 0.6667, 0.6667, 0.2377], ["N", 0.8333, 1.0, 0.2377], ["N", 0.6667, 0.1667, 0.2377], ["N", 0.8333, 0.5, 0.2377], ["N", 0.0, 0.8333, 0.2377], ["N", 1.0, 0.3333, 0.2377], ["H", 0.3333, 1.0, 0.2597], ["H", 0.1667, 0.1667, 0.2597], ["H", 0.3333, 0.5, 0.2597], ["H", 0.5, 0.8333, 0.2597], ["H", 0.6667, 0.6667, 0.2597], ["H", 0.6667, 0.1667, 0.2597], ["H", 0.8333, 0.5, 0.2597], ["H", 0.0, 0.8333, 0.2597], ["H", 1.0, 0.3333, 0.2597], ["Ti", 0.6654, 0.6787, 0.9446], ["N", 0.0025, 0.9829, 0.6445], ["O", 0.9588, 0.1434, 0.8084], ["N", 0.2832, 0.2037, 0.7424], ["O", 0.8106, 0.122, 0.961], ["N", 0.5236, 0.4239, 0.8675], ["Ti", 0.5218, 0.5161, 0.7222], ["Ti", 0.3258, 0.972, 0.6652], ["N", 0.7716, 0.4131, 0.9025], ["Ga", 0.6398, 0.005, 0.7557], ["Ga", 0.9564, 0.6019, 0.7228], ["O", 0.8441, 0.8057, 0.7949], ["O", 0.3256, 0.9198, 0.8208], ["Ti", 0.1727, 0.649, 0.6687], ["O", 0.1484, 0.826, 0.9611], ["N", 0.0075, 0.242, 0.7438], ["N", 0.8704, 0.3603, 0.7936], ["Ga", 0.0189, 0.8511, 0.9439], ["Ga", 0.9233, 0.7905, 0.8277], ["O", 0.6663, 0.1487, 0.917], ["Ti", 0.8279, 0.3398, 0.9326], ["N", 0.3388, 0.1687, 0.6479], ["Ga", 0.6775, 0.2378, 0.7889], ["Ti", 0.4032, 0.222, 0.8838], ["Ti", 0.8453, 0.007, 0.6628], ["Ti", 0.192, 0.4865, 0.8549], ["O", 0.8279, 0.4293, 0.7045], ["Ti", 0.4988, 0.3285, 0.6676], ["O", 0.7527, 0.0123, 0.6967], ["O", 0.7637, 0.6704, 0.849], ["O", 0.2025, 0.3349, 0.6454], ["Ga", 0.6652, 0.6699, 0.6644], ["N", 0.7625, 0.9376, 0.7473], ["O", 0.9735, 0.2857, 0.9198], ["O", 0.536, 0.5287, 0.9619], ["Ga", 0.9805, 0.836, 0.6709], ["O", 0.8129, 0.8174, 0.6886], ["Ti", 0.6286, 0.9668, 0.9336], ["O", 0.4714, 0.0022, 0.6444], ["O", 0.3024, 0.6388, 0.643], ["O", 0.2417, 0.5988, 0.8187], ["O", 0.4534, 0.633, 0.8613], ["O", 0.2946, 0.8161, 0.6902], ["O", 0.3776, 0.1647, 0.9654], ["O", 0.8247, 0.6637, 0.6443], ["O", 0.6921, 0.8363, 0.6434], ["O", 0.836, 0.7073, 0.9595], ["Ti", 0.8374, 0.8008, 0.7564], ["Ti", 0.4537, 0.5044, 0.8918], ["Ga", 0.6825, 0.9523, 0.8781], ["O", 0.6617, 0.0541, 0.7941], ["Ti", 0.5974, 0.6761, 0.8364], ["O", 0.5044, 0.9916, 0.9615], ["Ti", 0.3375, 0.5784, 0.7853], ["O", 0.1691, 0.9874, 0.689], ["Ga", 0.832, 0.5124, 0.6655], ["O", 0.6326, 0.8165, 0.961], ["O", 0.6812, 0.8665, 0.8409], ["O", 0.6583, 0.1835, 0.7467], ["O", 0.185, 0.8344, 0.643], ["O", 0.2397, 0.1301, 0.8062], ["O", 0.1269, 0.6317, 0.7322], ["O", 0.0109, 0.4281, 0.8519], ["O", 0.9943, 0.9983, 0.9595], ["Ga", 0.9875, 0.2909, 0.782], ["N", 0.5112, 0.1655, 0.8606], ["N", 0.2478, 0.1072, 0.8623], ["Ti", 0.7182, 0.5074, 0.8739], ["O", 0.9879, 0.9642, 0.8462], ["N", 0.752, 0.4044, 0.8464], ["O", 0.3469, 0.724, 0.7682], ["O", 0.3978, 0.1092, 0.9128], ["Ga", 0.7778, 0.0538, 0.8231], ["O", 0.1875, 0.3906, 0.7842], ["Ti", 0.5002, 0.1474, 0.9441], ["N", 0.7575, 0.123, 0.8583], ["Ti", 0.6929, 0.2353, 0.8737], ["O", 0.0295, 0.8618, 0.905], ["N", 0.264, 0.5146, 0.8984], ["O", 0.2022, 0.5243, 0.6882], ["Ti", 0.0799, 0.0115, 0.8825], ["N", 0.5067, 0.2157, 0.7986], ["O", 0.086, 0.1468, 0.9071], ["Ga", 0.3716, 0.2048, 0.7752], ["O", 0.5172, 0.6579, 0.6916], ["O", 0.6681, 0.3665, 0.645], ["O", 0.6333, 0.6257, 0.9071], ["O", 0.0167, 0.6865, 0.8255], ["O", 0.6453, 0.5066, 0.687], ["O", 0.3761, 0.3807, 0.6901], ["Ti", 0.914, 0.474, 0.8267], ["O", 0.8879, 0.6736, 0.7479], ["Ga", 0.205, 0.3179, 0.7468], ["Ti", 0.9277, 0.1001, 0.9333], ["O", 0.9506, 0.4658, 0.9587], ["O", 0.6513, 0.6835, 0.7375], ["O", 0.5064, 0.6183, 0.8029], ["O", 0.5165, 0.2117, 0.6936], ["Ti", 0.6417, 0.8336, 0.7138], ["O", 0.5094, 0.8786, 0.7284], ["O", 0.4997, 0.5183, 0.6431], ["O", 0.5868, 0.4031, 0.7402], ["Ti", 0.925, 0.0759, 0.7249], ["O", 0.1919, 0.3294, 0.8463], ["O", 0.9946, 0.6816, 0.6854], ["O", 0.6669, 0.3054, 0.9598], ["O", 0.3732, 0.4965, 0.7449], ["N", 0.7898, 0.9676, 0.9122], ["O", 0.2663, 0.9244, 0.7441], ["Ti", 0.6512, 0.308, 0.7208], ["O", 0.347, 0.3374, 0.9109], ["O", 0.0188, 0.1272, 0.6888], ["N", 0.5183, 0.8615, 0.9035], ["O", 0.842, 0.1389, 0.6422], ["O", 0.1858, 0.3523, 0.959], ["O", 0.9969, 0.5242, 0.6458], ["Ga", 0.1847, 0.0214, 0.729], ["Ti", 0.3264, 0.4918, 0.6677], ["Ga", 0.3577, 0.713, 0.891], ["O", 0.2205, 0.6947, 0.8679], ["Ga", 0.1599, 0.1405, 0.6632], ["O", 0.9988, 0.9579, 0.7389], ["Ti", 0.38, 0.0974, 0.8291], ["Ga", 0.1166, 0.1561, 0.8277], ["Ti", 0.1773, 0.3476, 0.9203], ["Ti", 0.2951, 0.7871, 0.7343], ["Ga", 0.2103, 0.7454, 0.8311]]}, "definitions": "The barrier for holes is the channel's valence edge less the insulator's, and that for electrons is the insulator's conduction edge less the channel's. By our own rule, the glass's valence edge passes over one filled level for every 20 anions, which in oxides usually puts it 0.2 to 0.7 eV under the highest, and with nitrogen can put it further. Its conduction edge passes over up to as many empty levels that are spread over fewer than ten atoms.", "run_times": ["r²SCAN and HSE06 on the channel's crystal (4 atoms): 11 s on 16 vCPUs (Intel Xeon).", "melt, quench and vibrations of the glass with PET-MAD, 6 runs (113 atoms): 3,117 to 3,287 s each on 4 vCPUs (AMD EPYC).", "r²SCAN relaxation of the glass in the DFT code, 6 runs (113 atoms): 217 to 838 s each on 16 vCPUs (AMD EPYC, Intel Xeon).", "levels of the glass in the DFT code, once with HSE06 and twice with dielectric-dependent PBE0, 6 runs (113 atoms): 338 to 875 s each on 16 vCPUs (AMD EPYC, Intel Xeon).", "melt and quench of the insulator on the channel with PET-MAD, 10 runs (295 atoms): 1,272 to 5,015 s each on 16 vCPUs (AMD EPYC).", "r²SCAN relaxation of the stack in the DFT code, 10 runs (385 atoms): 365 to 771 s each on 16 vCPUs (AMD EPYC, Intel Xeon)."]}